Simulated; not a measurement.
{"formula": "CrSi2", "space_group": "P6_222", "property": "Seebeck coefficient against doping and temperature", "of": {"carriers": "holes"}, "method": {"name": "Boltzmann equation at a constant relaxation time, on r²SCAN's bands with spin–orbit coupling", "program": "The DFT code and BoltzTraP2 26.3.1", "known_error": "In our tests on 18 doped crystals with gaps under 1 eV in r²SCAN, it missed 76 measured coefficients by 24 μV/K in the median, and nine in ten by under 100."}, "notes": ["BoltzTraP2 interpolated the bands from 171 k-points that symmetry leaves distinct, and misses further points near the edges by about 4 meV.", "In an intermetallic compound of a transition metal, HSE06 can make the gap far too wide.", "Each mass is that of one parabolic band with as many holes and the same conductivity or Seebeck coefficient. Those are of the holes alone, and count the undoped crystal's own among them.", "The values without an axis are for grains of all orientations side by side.", "While one sign of carrier conducts, the coefficient depends on how the relaxation time changes with energy, and not on its length. The second set of values has scattering in proportion to the density of states, which in doped crystals missed measurements by more, nearly always falling short, and sometimes had the wrong sign.", "Doping only moves the Fermi level in the static crystal's bands, which is crude at 10²¹ per cm³. Phonon drag and polarons are left out, and whether the crystal can be so doped or so heated isn't calculated.", "The remaining notes are on the crystal's structure and ground state.", "A real form can lie above another if it is made at high pressure or temperature. DFT can also misrank two forms, as r²SCAN puts rutile above anatase, and hcp Co above bcc.", "r²SCAN puts the magnetic metals Cr, Fe and Co too low in energy beside many of their compounds, so one that has been made can seem unstable, most of all where that element is among its competing phases.", "In an intermetallic compound, boride, carbide or silicide of a transition metal, the gap in r²SCAN can be too wide as well as too narrow."], "caution": "Some of these results are doubtful; see the notes after them.", "values": {"net_doping_per_cm3": [1e+18, 1e+19, 1e+20, 1e+21], "seebeck_coefficient_microvolt_per_K": {"300 K": [608, 410, 219, 89], "600 K": [248, 500, 327, 159], "900 K": [94, 181, 358, 203]}, "seebeck_coefficient_with_scattering_by_density_of_states_microvolt_per_K": {"300 K": [554, 356, 165, 23], "600 K": [137, 418, 248, 80], "900 K": [32, 106, 276, 130]}, "seebeck_coefficient_by_axis_microvolt_per_K": {"a": {"300 K": [605, 407, 216, 72], "600 K": [20, 462, 308, 134], "900 K": [-120, -26, 308, 186]}, "c": {"300 K": [611, 413, 222, 102], "600 K": [512, 528, 341, 175], "900 K": [370, 404, 390, 213]}}, "conductivity_over_relaxation_time_1e18_per_ohm_m_s": {"300 K": [0.025, 0.25, 2.4, 20], "600 K": [0.056, 0.21, 2.0, 18], "900 K": [0.59, 0.62, 1.8, 15]}, "conductivity_over_relaxation_time_by_axis_1e18_per_ohm_m_s": {"a": {"300 K": [0.017, 0.17, 1.7, 12], "600 K": [0.045, 0.13, 1.2, 10], "900 K": [0.5, 0.49, 1.0, 8.2]}, "c": {"300 K": [0.041, 0.41, 4.0, 34], "600 K": [0.077, 0.36, 3.5, 33], "900 K": [0.77, 0.9, 3.3, 30]}}, "undoped_seebeck_coefficient_microvolt_per_K": {"300 K": -30, "600 K": 39, "900 K": 83}, "undoped_seebeck_coefficient_with_scattering_by_density_of_states_microvolt_per_K": {"300 K": -200, "600 K": -54, "900 K": 23}, "undoped_seebeck_coefficient_by_axis_microvolt_per_K": {"a": {"300 K": -330, "600 K": -196, "900 K": -130}, "c": {"300 K": 460, "600 K": 403, "900 K": 365}}, "undoped_conductivity_over_relaxation_time_1e18_per_ohm_m_s": {"300 K": 7.5e-05, "600 K": 0.051, "900 K": 0.58}, "undoped_conductivity_over_relaxation_time_by_axis_1e18_per_ohm_m_s": {"a": {"300 K": 7e-05, "600 K": 0.047, "900 K": 0.5}, "c": {"300 K": 8.6e-05, "600 K": 0.06, "900 K": 0.75}}, "undoped_carriers_of_each_sign_per_cm3": {"300 K": 1400000000000000.0, "600 K": 1.3e+18, "900 K": 2e+19}, "fermi_level_below_the_valence_band_top_eV": {"300 K": [-0.12, -0.06, 0.01, 0.12], "600 K": [-0.27, -0.18, -0.06, 0.09], "900 K": [-0.28, -0.27, -0.15, 0.04]}, "conductivity_mass_in_electron_masses": {"300 K": [1.1, 1.1, 1.2, 1.4], "600 K": [1.4, 1.4, 1.4, 1.6], "900 K": [1.7, 1.7, 1.7, 1.8]}, "seebeck_mass_in_electron_masses": {"300 K": [2.4, 2.4, 2.4, 3.1], "600 K": [2.9, 2.9, 2.9, 3.3], "900 K": [3.2, 3.2, 3.2, 3.3]}, "highest_power_factor_over_relaxation_time_1e10_W_per_m_K2_s": {"300 K": 16, "600 K": 45, "900 K": 63}, "doping_at_that_power_factor_per_cm3": {"300 K": 1e+21, "600 K": 1e+21, "900 K": 1e+21}, "seebeck_coefficient_at_that_power_factor_microvolt_per_K": {"300 K": 89, "600 K": 159, "900 K": 203}, "with_a_coefficient_of_at_least_100_microvolt_per_K": {"highest_power_factor_over_relaxation_time_1e10_W_per_m_K2_s": {"300 K": 14}, "doping_at_that_power_factor_per_cm3": {"300 K": 7e+20}, "seebeck_coefficient_at_that_power_factor_microvolt_per_K": {"300 K": 101}}, "gap_of_these_bands_eV": 0.57}, "structure": {"cell": {"a": 4.365, "c": 6.314}, "sites": [["Cr", "3c", 0.5, 0, 0], ["Si", "6i", 0.1661, 0.3322, 0]], "relaxed_in": "r²SCAN", "starting_structure": "a measured one from the Crystallography Open Database"}, "ground_state": {"method": "r²SCAN", "program": "dft", "energy_above_hull_meV_per_atom": 21, "magnetic_order": "none"}, "notes_on_the_results": {"notes": ["The undoped crystal's own electrons and holes change the coefficient by 10 μV/K or more up to 10¹⁹ per cm³ at 600 K and up to 10²⁰ at 900 K, and the second set's often at heavier doping and lower temperature too. Those values hang on the gap, and on giving electrons and holes the same relaxation time. HSE06 gives these bands a gap of 1.37 eV.", "The bands have a gap of 0.57 eV, against a gap of 0.57 eV without spin–orbit coupling.", "Within 0.3 eV of their top, the valence bands have maxima at L (3 valleys) and at a point near k = (0, 0, 0.33) (2 valleys, 0.16 eV lower). Here k is in the reciprocal axes of the conventional cell. Valleys with a barrier of under 15 meV between them count as one.", "The undoped values hang on the gap, and the coefficient above all on the assumption that electrons and holes have the same relaxation time. At 600 K the two sets disagree even in its sign, so the bands alone don't settle it. At 300 K they hold only for a perfect crystal, since a real one's defects can outnumber so few carriers. At 300 K the coefficient can be tens of μV/K off, since the sums count no state over 18 kT from the Fermi level.", "The highest power factor is sought among the dopings of 10¹⁷ to 10²¹ per cm³ that give the coefficient the carriers' own sign, and leave the Fermi level within 0.5 eV of the gap. At 300, 600 and 900 K it is still rising at one of those limits. At 300 K its coefficient is under 100 μV/K in size, so the carriers' own conduction of heat would leave a poor thermoelectric.", "The remaining notes are on the crystal's structure and ground state.", "The crystal lies 21 meV per atom above another structure of this formula, one from the Materials Project in space group I4/mmm."]}, "run_times": {"this_property": ["r²SCAN+SOC single point with band energies, 3 runs (9 atoms, 245 k-points): from 15 s (bands at 20 k-points) to 47 s (bands at 143 k-points) on 16 vCPUs (Intel Xeon), summing to 88 s.", "BoltzTraP2, band interpolation and Boltzmann transport (9 atoms, 20 bands, 171 irreducible k-points): 11 s on 4 vCPUs (Intel Xeon).", "BoltzTraP2, band interpolation and search for valleys (9 atoms, 20 bands, 171 irreducible k-points): 3 s on 4 vCPUs (Intel Xeon).", "Together these used 24 vCPU-minutes."]}}